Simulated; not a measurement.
{"defect": "a vacancy of O", "passivant": "F", "place": "2.8 Å into the amorphous Al₂O₃ from interface 1, the upper As-terminated (001) face of In₀.₅Ga₀.₅As under Al₂O₃", "stack": "Al₂O₃ on As-terminated In₀.₅Ga₀.₅As(001)", "series": ["the passivants of one O vacancy (at O132, a vacancy of O) in a stack of Al₂O₃ on As-terminated In₀.₅Ga₀.₅As(001), by the passivant", "F at the O vacancy of amorphous Al₂O₃ in a stack of Al₂O₃ on As-terminated In₀.₅Ga₀.₅As(001), by its depth at interface 1, the upper As-terminated (001) face of In₀.₅Ga₀.₅As under Al₂O₃"], "model": "The clean cell has 247 atoms and is 11.8 × 11.7 Å in the plane. It repeats 20 Å of In₀.₅Ga₀.₅As and 12 Å of amorphous Al₂O₃, with no vacuum. The cell is a periodic stack of 20 Å of In₀.₅Ga₀.₅As(001), at its own r²SCAN lattice in the plane, and 12 Å of amorphous Al₂O₃, of about 3.2 g/cm³. The alloy is ordered, with In and Ga in alternate planes that are normal to the interface. The channel's two faces have 13 As–Al and 4 As–H bonds, and 4 As–As between their own atoms. The film has just enough oxygen to close every shell. The learned potentials NEP89 and PET-MAD melted the film and cooled it over about 110 ps, with restraints that kept the faces' chosen bonds, the layers and a small dipole, and kept it from crystallising. It was chosen from several such quenches for a clean gap and a weak field in the channel, in r²SCAN. r²SCAN made and undid 12 defects in it, to let it settle, and relaxed its atoms and its period. A real interface has many local structures, and this is only one model. Its faces' As was allowed to bond to the film's metal but not to O, which sets a large dipole. Seven As atoms there are threefold. In HSE06 the film's bands, and probably its defects' levels with them, lie 1.7 eV lower against the channel than on a cation-terminated (001) face, and the barrier for electrons is 1.1 eV in place of 2.8. Measured barriers are nearer the latter.", "method": "Plane-wave PAW DFT in our DFT code, with waves that fade out about a cutoff of 510 eV and end at 561, the one k-point (¼, ¼, ¼) and 0.01 eV of Gaussian smearing. The meta-GGA r²SCAN and the screened hybrid HSE06 each relaxed all the atoms, at a fixed lattice. The learned potential PET-MAD, which knows no charge, relaxed 46 starts of the bare defect and 90 with the passivant, and proposed their forms. Rough neutral single points, and then the relaxed states' orbitals, suggested which charges could be stable with the Fermi level between about -1.6 and 1.5 eV on HSE06's scale below. No charge past ±4 was tried, nor past ±2 in a cell that differs from the clean one only by an O atom or an added H. r²SCAN relaxed the likeliest forms, and any that were built by rule, with the charge +2 or 0 when bare and +1 or 0 with the passivant. In each charge that the bare defect or the passivated one held, it also relaxed any new form among the lowest two that another learned potential found from those forms and 32 or more distortions. For the bare and the passivated defect that search had two rounds, whose starts and forms are counted together, repeats included. The second had more and other distortions, and handed up to twice as many forms to r²SCAN. HSE06 relaxed the lowest of them, and further starts. Each charge's lowest state was then solved again with a free spin and a search for lower electronic states. A charge counts only if it stays at the defect, and its periodic images are removed by this study's own solution of Komsa and Pasquarello's model for layered dielectrics. The single points are only of the charges that HSE06 holds. So small a cell can't show a shallow level. A layer's band edges are calculated apart, in the same functional on a k-mesh, and lined up by the potential at its inner atoms. They are the bulk material's, and lack a thin layer's confinement, though a monolayer's are those of the lone sheet. A crystal's have r²SCAN's shift from spin–orbit coupling, which nothing else has, and a glass's lie in the tails of its bands. No energy has vibrations or temperature.", "known_errors": "Against 10 measured activation energies of H₂'s reaction with dangling bonds and of the H's loss, with zero-point terms, HSE06 was 0.35 eV off on average (16% of their size). That missed our marks, but beat predicting no change between like cases. The others' mean misses were: HISS 0.36 eV (17%), r²SCAN 0.39 eV (18%). At the Si and Ge of a channel, its barriers counted from H₂ in the gas were on average 0.33 eV too low (21%), and its energies to free an H atom 0.48 eV too high (18%). Some of the measured barriers count from H₂ dissolved in the oxide, which could move that first error by 0.1 eV (6%) either way. Those are all in Si, SiGe, SiC or SiO₂, and no other material's, passivant's or step's energy was checked. r²SCAN's anharmonic X–H stretches were on average 2.6% from 12 measured ones, some of them on free surfaces. That failed our check, as it did no better between like cases than predicting no change. Against 10 measured levels of dangling bonds at Si and SiC under SiO₂, HSE06 was 0.58 eV off on average (28% of the gap). That failed our check, as it did no better between like cases than predicting no change. On Si its +1/0 levels were on average 0.31 eV too low (28%), and its 0/−1 levels 0.13 eV too high (12%). On SiC those of a C adatom over a second-layer C, which may not be the measured centre, were 2.01 eV too high (62%). Against 46 measured levels of main-group defects in bulk crystals, placed in the middle of such stacks' channels, HSE06 gave a value for 43, and was 0.13 eV off on average (7% of the gap). That missed our marks, but beat predicting no change between like cases. Against 24 measured levels of transition metals placed likewise, HSE06 was 0.18 eV off on average (13% of the gap). That passed our check. Against 9 measured levels in insulators, which are less surely assigned, HSE06 gave a value for 7, and was 0.54 eV off on average (8% of the insulator's calculated gap), mostly too low. That missed our marks, but beat predicting no change between like cases. Against 36 measured valence offsets at insulators, HSE06 was 0.73 eV off on average (36% of their size), mostly too low. That missed our marks, but beat predicting no change between like cases. HSE06's isotropic hyperfine couplings were a median of 22% from 9 measured ones. That missed our marks, but beat predicting no change between like cases. This stack's HSE06 barrier for holes from In₀.₅Ga₀.₅As into amorphous Al₂O₃, as a mean over its interfaces, is 1.17 eV (44%) over one laboratory's measurement. This stack's HSE06 barrier for electrons from the valence edge of In₀.₅Ga₀.₅As into amorphous Al₂O₃, as a mean over its interfaces, is 1.76 eV (52%) under the median of 2 laboratories' measurements. A 4×4 k-mesh moved r²SCAN's formation energies of seven defects by up to 0.03 eV (about 1%) in a stack on Si that is 12 Å wide, and a Si vacancy's by 0.18 eV (about 5%) in one of 11 Å. The search for forms had one round unless the method says two, and it can miss a lower one, above all in a glass. After one round, a harder search put some charge over 0.1 eV lower in r²SCAN in 18 of 70 random defects, by 0.55 eV on average (19% of those formation energies) and up to 1.3. After two, a third round did so in 8 of 50 others, by 0.47 eV on average (23% of those formation energies) and up to 1.0. A state with fewer than two unpaired electrons had our DFT code's light search for lower electronic states, and its standard one lowered none of 180 such states. In 139 defects, VASP's r²SCAN levels on the same structures differed by 0.02 eV on average (0.8% of the first layer's HSE06 gap). In 73 cases drawn at random, a wider search from another seed found a passivated form over 0.1 eV lower in r²SCAN for 21, by up to 3.44 eV (74% of its binding energy). In 69 cases, VASP's r²SCAN binding energy on the same structures differed by 0.03 eV on average (0.5%).", "notes": ["The lone interstitial: In HSE06's charge −1 it brings the new bonds Al129–F248 and Al184–F248.", "Bare: No vacancy was annealed. An ionic glass can close up around an ionised one, so charge +2 may reach lower forms, which would raise its levels. In two bulk cells of amorphous IGZO, anneals gained 0.5 to 0.9 eV, though much of that may have been the glass's own ageing.", "Bare: Other charges were tried only in r²SCAN, which gave none that HSE06 took up. This cell can't show a shallow level.", "Bare: The defect may have further levels in its own layer's wider gap, since a charge whose orbital lies in the bands of In₀.₅Ga₀.₅As can't be kept on it here.", "With the passivant: Other charges were tried only in r²SCAN, which gave none that HSE06 took up. This cell can't show a shallow level.", "With the passivant: The defect may have further levels in its own layer's wider gap, since a charge whose orbital lies in the bands of In₀.₅Ga₀.₅As can't be kept on it here."], "conventions": "Edges, levels and orbitals count from each functional's own valence edge of In₀.₅Ga₀.₅As, where that layer comes nearest to the bare defect, though a lone interstitial inside that layer counts from the edge at its own place. A built-in field makes that edge vary with depth, which moves any energy that changes the charge. A binding energy is what it takes to remove the passivant, and a reaction energy is negative where passivation gives energy off. An energy at an edge or at mid-gap has the Fermi level there in In₀.₅Ga₀.₅As, and each defect in its lowest held charge. Atoms keep their numbers in the clean stack, added ones follow those, and z runs across the layers. Each near atom is at its periodic image nearest the defect, so a bond may cross the cell's edge. An IAO charge is an atom's charge in our DFT code's intrinsic atomic orbitals.", "band_edges_eV": {"HSE06": {"In₀.₅Ga₀.₅As": {"valence": 0.0, "conduction": 0.52}, "amorphous Al₂O₃": {"valence": -3.96, "conduction": 1.48}}, "HISS": {"In₀.₅Ga₀.₅As": {"valence": 0.0, "conduction": 0.84}, "amorphous Al₂O₃": {"valence": -4.57, "conduction": 1.94}}, "TASK": {"In₀.₅Ga₀.₅As": {"valence": 0.0, "conduction": 0.83}, "amorphous Al₂O₃": {"valence": -3.67, "conduction": 2.45}}, "r²SCAN": {"In₀.₅Ga₀.₅As": {"valence": 0.0, "conduction": 0.19}, "amorphous Al₂O₃": {"valence": -3.3, "conduction": 1.07}}, "G₀W₀ from HSE06, in the bulk crystal, on HSE06's scale, with no like correction to the defect's levels": {"known_error": "G₀W₀'s edges aren't shown to be better than the hybrids'. It has no vertex terms or vibrations, its gap of Si is 1.41 eV, or 26% over the 1.12 measured at room temperature, and a start from r²SCAN made seven crystals' gaps 6 to 15% narrower.", "In₀.₅Ga₀.₅As": {"valence": -0.53, "conduction": 0.14}}}, "binding_energy_eV": {"against a free F atom": {"at the valence edge": {"HSE06": 6.14, "HISS": 6.55, "r²SCAN": 6.35}, "at mid-gap": {"HSE06": 5.88, "HISS": 6.13, "r²SCAN": 6.26}, "at the conduction edge": {"HSE06": 5.62, "HISS": 5.71, "r²SCAN": 6.16}}, "against interstitial F, as found at one place 4.9 Å into the amorphous Al₂O₃": {"at the valence edge, where HSE06 gives that the charge −1": {"HSE06": 2.08, "r²SCAN": 1.74}, "at mid-gap, where HSE06 gives that the charge −1": {"HSE06": 1.56, "r²SCAN": 1.55}, "at the conduction edge, where HSE06 gives that the charge −1": {"HSE06": 1.04, "r²SCAN": 1.36}}}, "reaction_energy_at_mid-gap_eV": {"exchanging atoms with F₂ molecules": {"HSE06": -5.11, "HISS": -5.49, "r²SCAN": -5.4}, "from HF, giving off 1/2 H₂": {"HSE06": -2.2, "HISS": -2.45, "r²SCAN": -2.59}}, "effect on the gap of In₀.₅Ga₀.₅As": {"bare, it is neutral across the gap; with the passivant, it has the charge +1 across the gap, as a fixed charge or an ionised donor": ["HSE06", "HISS", "r²SCAN"]}, "lowest_held_charges_as_the_Fermi_level_rises_through_that_gap": {"bare": {"HSE06": ["0"], "HISS": ["0"], "TASK": ["0"], "r²SCAN": ["0"]}, "passivated": {"HSE06": ["+1"], "HISS": ["+1"], "r²SCAN": ["+1"]}}, "charge_transition_levels_eV": {"bare": "No deep level was found.", "passivated": "No deep level was found."}, "agreement_of_the_functionals": {"spread_of_the_binding_energy_at_mid-gap": "0.38 eV, or 6% of HSE06's binding energy", "all_give_the_reaction_with_the_elements_one_sign": true, "all_give_one_effect_on_the_gap": true}, "bare_at_mid-gap_in_HSE06": [{"charge": "0", "net_spin_moment_mu_B": 0, "atoms": [{"atom": "Al158", "bonds_angstrom": {"O116": 1.833, "O219": 1.837, "O143": 1.874, "O139": 1.928, "O198": 1.966, "Al157": 2.826}, "iao_charge": 1.15, "iao_charge_in_the_clean_stack": 1.3}, {"atom": "Al114", "bonds_angstrom": {"O246": 1.777, "O191": 1.851, "As102": 2.478, "Al157": 2.661}, "bond_angles_degrees": [81.6, 85.4, 88.1, 122.7, 123.9, 139.1], "iao_charge": 0.83, "iao_charge_in_the_clean_stack": 1.11}, {"atom": "Al157", "bonds_angstrom": {"O125": 1.824, "O168": 1.842, "O154": 1.901, "Al114": 2.661, "Al158": 2.826}, "iao_charge": 0.86, "iao_charge_in_the_clean_stack": 1.31}, {"atom": "Al123", "bonds_angstrom": {"O212": 1.753, "O219": 1.765, "O226": 1.775, "O203": 1.811}, "bond_angles_degrees": [92.3, 102.1, 104.4, 113.6, 121.2, 121.9], "iao_charge": 1.35, "iao_charge_in_the_clean_stack": 1.33}, {"atom": "O204", "bonds_angstrom": {"Al213": 1.823, "Al138": 1.849, "Al109": 1.926}, "bond_angles_degrees": [96.1, 109.7, 141.1], "iao_charge": -0.89, "iao_charge_in_the_clean_stack": -0.89}, {"atom": "O137", "bonds_angstrom": {"Al178": 1.767, "Al192": 1.796, "Al138": 1.969}, "bond_angles_degrees": [91.8, 112.0, 154.2], "iao_charge": -0.91, "iao_charge_in_the_clean_stack": -0.89}, {"atom": "O139", "bonds_angstrom": {"Al189": 1.72, "Al223": 1.773, "Al158": 1.928}, "bond_angles_degrees": [89.8, 91.8, 140.0], "iao_charge": -0.92, "iao_charge_in_the_clean_stack": -0.89}, {"atom": "Al155", "bonds_angstrom": {"O243": 1.732, "O226": 1.749, "O174": 1.751, "O164": 1.805}, "bond_angles_degrees": [89.1, 103.3, 110.3, 111.7, 117.1, 120.7], "iao_charge": 1.39, "iao_charge_in_the_clean_stack": 1.34}], "distances_across_the_defect_angstrom": {"Al114–Al157": 2.66, "Al158–Al157": 2.83, "Al158–Al114": 3.49}, "new_bonds_angstrom": {"Al114–Al157": 2.66, "O137–Al138": 1.97, "O139–Al158": 1.93}, "broken_bonds_angstrom": {"Al123–O204": 2.47, "O137–Al157": 2.88, "O139–Al155": 3.21}, "largest_move_of_a_host_atom_angstrom": {"within 5 Å": 0.65, "beyond": 0.65}, "included_correction_for_periodic_images_eV": 0.0}], "passivated_in_HSE06": [{"charge": "+1", "net_spin_moment_mu_B": 0, "atoms": [{"atom": "F248", "bonds_angstrom": {"Al157": 1.886, "Al114": 1.935}, "bond_angles_degrees": [117.3], "iao_charge": -0.47}, {"atom": "O139", "bonds_angstrom": {"Al189": 1.733, "Al223": 1.785, "Al158": 1.898}, "bond_angles_degrees": [90.3, 91.3, 141.0], "iao_charge": -0.91, "iao_charge_in_the_clean_stack": -0.89}, {"atom": "Al155", "bonds_angstrom": {"O243": 1.738, "O226": 1.743, "O174": 1.753, "O164": 1.807}, "bond_angles_degrees": [88.0, 102.1, 110.8, 111.7, 115.2, 122.4], "iao_charge": 1.39, "iao_charge_in_the_clean_stack": 1.34}], "new_bonds_angstrom": {"Al114–F248": 1.93, "O139–Al158": 1.9, "Al157–F248": 1.89}, "broken_bonds_angstrom": {"O139–Al155": 2.99}, "largest_move_of_a_host_atom_angstrom": {"within 5 Å": 0.6, "beyond": 0.42}, "included_correction_for_periodic_images_eV": 0.08, "near_atoms_angstrom": {"F248": [0.0, 0.0, 0.0], "Al157": [-0.87, 0.93, 1.39], "Al114": [-0.08, 0.76, -1.78], "Al158": [0.8, -2.03, 0.53], "O154": [-2.42, 0.11, 0.81], "O198": [2.36, -1.0, 0.03], "O168": [0.52, 2.14, 1.42], "O246": [-1.83, 0.89, -1.74], "O191": [0.07, 2.46, -1.18], "O219": [-0.85, -2.46, 1.13], "O116": [0.36, -2.58, -1.15], "O125": [-0.43, -0.08, 2.83], "Al213": [-2.49, -1.7, 0.91], "O143": [1.45, -1.86, 2.25], "Al180": [-3.23, 0.74, -0.7], "Al210": [1.12, 3.21, 0.08], "Al230": [3.3, 0.06, 1.09], "O139": [1.77, -3.66, 0.62], "Al223": [1.72, -3.83, -1.16], "Al189": [2.76, -3.02, 1.88], "O243": [0.36, 4.81, 0.38], "O164": [0.27, 4.35, 3.1], "O226": [-0.26, -5.07, 2.48], "Al155": [0.9, 5.52, 1.87], "O174": [2.58, -5.84, 2.18]}}], "higher_forms_with_the_passivant": {"charge +1": {"r²SCAN": [{"eV_higher": 0.27, "net_spin_moment_mu_B": 0, "new_bonds_angstrom": {"Al114–O116": 1.84, "Al114–F248": 2.0, "O139–Al158": 1.88, "Al157–F248": 1.83, "Al158–F248": 2.05, "O222–Al223": 1.85}, "broken_bonds_angstrom": {"Al114–O191": 2.82, "O116–Al223": 3.2, "O139–Al155": 3.16, "Al171–O246": 2.44, "Al184–O214": 2.57}}]}}, "charges_tried_and_not_held_with_the_passivant": {"r²SCAN": {"0": "the charge or a change of bonds went elsewhere in the stack"}}, "run_times": ["r²SCAN relaxation in our DFT code, 21 runs (246 to 248 atoms): 161 to 802 s each on 16 vCPUs (AMD EPYC, Intel Xeon).", "search of the defect's forms with the learned potential PET-MAD, 6 runs (246 to 248 atoms): 171 to 545 s each on 16 vCPUs (AMD EPYC, Intel Xeon).", "r²SCAN single point with a search for lower states in our DFT code, 3 runs (246 to 248 atoms): 108 to 416 s each on 32 vCPUs (AMD EPYC, Intel Xeon).", "r²SCAN rough single points on the proposed forms in our DFT code, 12 runs (246 to 248 atoms): 116 to 333 s each on 16 vCPUs (AMD EPYC, Intel Xeon, Intel Xeon 6975P-C).", "relaxations with a learned potential, and not DFT, 6 runs (246 to 248 atoms): 5 to 18 s each on one shared H100.", "HSE06 relaxation in our DFT code, 4 runs (246 to 248 atoms): 260 to 383 s each on 32 vCPUs (AMD EPYC).", "HSE06 single point with a search for lower states in our DFT code (247 atoms): 54 s on one H200.", "HSE06 single point with a search for lower states in our DFT code, 2 runs (246 to 248 atoms): 1,785 to 1,850 s each on 60 vCPUs (Intel Xeon).", "HISS single point with a search for lower states in our DFT code, 2 runs (246 to 247 atoms): 74 to 85 s each on one H100.", "HISS single point with a search for lower states in our DFT code (247 atoms): 81 s on one H200.", "TASK single point with a search for lower states in our DFT code (246 atoms): 21 s on one H100.", "TASK single point with a search for lower states in our DFT code (247 atoms): 102 s on 32 vCPUs (AMD EPYC).", "r²SCAN relaxation in our DFT code, 10 runs (247 atoms): 15 to 40 s each on one H100.", "r²SCAN single point with a search for lower states in our DFT code (247 atoms): 17 s on one H100.", "HSE06 relaxation in our DFT code (247 atoms): 28 s on one H100.", "HSE06 single point with a search for lower states in our DFT code (247 atoms): 58 s on one H100."]}